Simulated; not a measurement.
{"formula": "FeP4", "space_group": "P2_1/c", "property": "the gap, split-off energies, and Rashba and valley splittings of an insulator", "method": {"name": "a study of the band edges with spin–orbit coupling, starting from the crystal as relaxed in r²SCAN", "program": "dft", "settings": {"functional": "r2SCAN"}, "run_in": "r²SCAN with spin–orbit coupling", "as_run": ["The DFT code calculated the crystal again in r²SCAN with spin–orbit coupling, self-consistently and with no atom moved."], "in_general": "The DFT code finds the band edges self-consistently with spin–orbit coupling, on the ground state's structure. A Rashba or other linear coefficient is half the slope at which the spins' branches part, from where time reversal joins them. In r²SCAN, split-off energies lie typically 5% under the measurements in Carrier and Wei (arXiv:cond-mat/0403409). One giant Rashba splitting matches Sakano's photoemission (arXiv:1205.3005). The gaps are too narrow. The DFT code gives the levels and spins. Our own scripts take their differences and slopes, and take the crystal field out of a split-off energy by Hopfield's model."}, "notes": ["The DFT code calculated the crystal again in r²SCAN with spin–orbit coupling, self-consistently and with no atom moved.", "The crystal has an inversion, which with time reversal keeps every level twofold, so no band's spins are split."], "values": {"band_gap_with_spin–orbit_coupling_in_r²SCAN_in_eV": 1.23, "split-off_energy_of_the_valence_edge_in_r²SCAN_in_eV": null, "spin_splitting_at_the_valence_edge_in_r²SCAN_in_meV": 0, "linear_coefficient_of_the_valence_edge's_spin_splitting_in_r²SCAN_in_eV_Å": 0, "share_of_Rashba's_pattern_in_the_valence_edge's_spins_in_r²SCAN_in_%": 0, "share_of_the_valence_edge's_spins_on_one_axis_in_r²SCAN_in_%": null, "overall_share_of_the_valence_edge's_spins_on_one_axis_in_r²SCAN_in_%": null, "split-off_energy_of_the_conduction_edge_in_r²SCAN_in_eV": null, "spin_splitting_at_the_conduction_edge_in_r²SCAN_in_meV": 0, "linear_coefficient_of_the_conduction_edge's_spin_splitting_in_r²SCAN_in_eV_Å": 0, "share_of_Rashba's_pattern_in_the_conduction_edge's_spins_in_r²SCAN_in_%": 0, "share_of_the_conduction_edge's_spins_on_one_axis_in_r²SCAN_in_%": null, "overall_share_of_the_conduction_edge's_spins_on_one_axis_in_r²SCAN_in_%": null, "valley_splitting_of_the_valence_edge_in_r²SCAN_in_meV": 0}, "structure": {"cell": {"a": 4.615, "b": 13.641, "c": 6.997, "beta": 101.57}, "sites": [["Fe", "2a", 0, 0, 0], ["Fe", "4e", 0.1426, 0.1695, 0.3812], ["P", "4e", 0.0725, 0.7249, 0.8644], ["P", "4e", 0.1961, 0.5535, 0.2506], ["P", "4e", 0.2636, 0.6129, 0.6953], ["P", "4e", 0.3455, 0.1072, 0.1465], ["P", "4e", 0.3686, 0.056, 0.5706], ["P", "4e", 0.4927, 0.2195, 0.9686]], "relaxed_in": "r²SCAN", "starting_structure": "a calculated one from the Materials Project"}, "notes_on_the_results": {"notes": ["Band gap with the coupling: 1.23 eV, indirect, from a point near k = (0.19, 0, −0.39) to a point near k = (0.19, 0, −0.26), against 1.23 eV without it. At the valence edge's k-point the direct gap is only 78 meV wider. Here k is in the reciprocal axes of the conventional cell.", "Without the coupling, neither edge is a threefold level that lies clear of the other bands, so no split-off energy is given."]}, "run_times": {"this_calculation": ["r²SCAN+SOC single point with band energies (30 atoms, 20 k-points, with a search for the band edges over many further k-points): 28 s on 16 vCPUs (AMD EPYC)."]}}